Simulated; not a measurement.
{"series": "CH3C(CH3)OH* → CH3C(CH2)OH* + H*, on the clean faces of conductors", "what_changes": "the face", "about": "These values are gathered from the members' own records, and the series may have further members that aren't given here. A pair of members is compared in the methods that have both. The methods disagree on it if two put it in opposite orders, each by more than any stated margin, and it's otherwise too close to tell if one is within that margin. Signs are counted likewise. A percentage is null where the mean size is within the margin. Agreement between methods doesn't show that they're right.", "quantities": [{"quantity": "the reaction's energy, in eV", "methods_and_checks": ["Plane-wave PAW DFT. rev-vdW-DF2 made the structures and vibrations, from starts that learned potentials proposed, and r²SCAN+rVV10, optB88-vdW and RPBE are single points on those structures. optB88-vdW is close kin to rev-vdW-DF2, so their agreement shows little, and RPBE has no dispersion, so it binds large fragments too weakly. A star marks what is adsorbed. Each fragment is alone in its cell on a clean face, where a film that grows is crowded and rough. Energies are electronic, with no zero-point energy unless they say so. Against 9 binding energies of H, O and small molecules on Ru, Rh and Ir, derived from measurements, the mean absolute error was 0.33 eV (29% of the mean size) in rev-vdW-DF2, 0.49 (43%) in r²SCAN+rVV10, 0.33 (29%) in optB88-vdW and 0.29 (25%) in RPBE. In rev-vdW-DF2, all of them were too strong. RPBE's error is mostly that of NH₃ and two alkanes, which it binds too weakly or not at all. In rev-vdW-DF2, 7 differences between them of over 0.2 eV (0.61 on average) were 25% off, and 100% had the right sign. So rev-vdW-DF2 missed our pass mark (0.2 eV and 25%, with differences under 50% off and 85% right in sign). Trends between faces are barely tested. No measured case had a halogen, a precursor or a large ligand, or was on Mo or a compound."], "members": [{"member": "Co(0001)", "rev-vdW-DF2": -0.58, "r²SCAN+rVV10": -0.7, "optB88-vdW": -0.43, "RPBE": -0.36}, {"member": "Cu(111)", "rev-vdW-DF2": -0.23, "r²SCAN+rVV10": -0.29, "optB88-vdW": -0.19, "RPBE": -0.34}, {"member": "Ir(111)", "rev-vdW-DF2": -0.34, "r²SCAN+rVV10": -0.4, "optB88-vdW": -0.26, "RPBE": -0.21}, {"member": "Mo(110)", "rev-vdW-DF2": -0.86, "r²SCAN+rVV10": -0.94, "optB88-vdW": -0.73, "RPBE": -0.77}, {"member": "Ni(111)", "rev-vdW-DF2": -0.39, "r²SCAN+rVV10": -0.38, "optB88-vdW": -0.24, "RPBE": -0.24}, {"member": "Pt(111)", "rev-vdW-DF2": -0.22, "r²SCAN+rVV10": -0.33, "optB88-vdW": -0.11, "RPBE": -0.07}, {"member": "Rh(111)", "rev-vdW-DF2": -0.25, "r²SCAN+rVV10": -0.3, "optB88-vdW": -0.15, "RPBE": -0.1}, {"member": "Ru(0001)", "rev-vdW-DF2": -0.53, "r²SCAN+rVV10": -0.63, "optB88-vdW": -0.37, "RPBE": -0.39}, {"member": "W(110)", "rev-vdW-DF2": -0.93, "r²SCAN+rVV10": -1.15, "optB88-vdW": -0.77, "RPBE": -0.82}], "agreement": {"margin": 0.05, "all methods but RPBE": {"on_each_member's_sign": {"agree": 9, "disagree": 0}, "on_each_pair's_order": {"agree": 28, "disagree": 0, "too_close_to_tell": 8}}, "all methods": {"on_each_member's_sign": {"agree": 9, "disagree": 0}, "on_each_pair's_order": {"agree": 25, "disagree": 2, "too_close_to_tell": 9}}, "r²SCAN+rVV10 against rev-vdW-DF2": {"on_each_member's_sign": {"agree": 9, "disagree": 0}, "on_each_pair's_order": {"agree": 30, "disagree": 0, "too_close_to_tell": 6}, "mean_difference": -0.0878, "mean_absolute_difference_as_percent_of_the_mean_size": 18.7, "mean_absolute_difference_in_changes_between_members_as_percent_of_their_mean_size": 22.8}, "optB88-vdW against rev-vdW-DF2": {"on_each_member's_sign": {"agree": 9, "disagree": 0}, "on_each_pair's_order": {"agree": 29, "disagree": 0, "too_close_to_tell": 7}, "mean_difference": 0.12, "mean_absolute_difference_as_percent_of_the_mean_size": 24.9, "mean_absolute_difference_in_changes_between_members_as_percent_of_their_mean_size": 15.4}, "RPBE against rev-vdW-DF2": {"on_each_member's_sign": {"agree": 9, "disagree": 0}, "on_each_pair's_order": {"agree": 26, "disagree": 2, "too_close_to_tell": 8}, "mean_difference": 0.114, "mean_absolute_difference_as_percent_of_the_mean_size": 28.9, "mean_absolute_difference_in_changes_between_members_as_percent_of_their_mean_size": 28.7}}}, {"quantity": "the barrier, as the rise from the reactants to the highest of them, the top and the products, in eV", "methods_and_checks": ["Plane-wave PAW DFT. rev-vdW-DF2 made the structures and vibrations, from starts that learned potentials proposed, and r²SCAN+rVV10, optB88-vdW and RPBE are single points on those structures. optB88-vdW is close kin to rev-vdW-DF2, so their agreement shows little, and RPBE has no dispersion, so it binds large fragments too weakly. A star marks what is adsorbed. Each fragment is alone in its cell on a clean face, where a film that grows is crowded and rough. Energies are electronic, with no zero-point energy unless they say so. Against 15 barriers of small molecules on Ru, Rh, Ir and NiAl, derived from measurements (three are those of functionals that match molecular beams, one of them RPBE), the mean absolute error was 0.41 eV (46% of the mean size) in rev-vdW-DF2, 0.50 (55%) in r²SCAN+rVV10, 0.35 (39%) in optB88-vdW and 0.16 (18%) in RPBE. On average rev-vdW-DF2 put the 7 from the gas 0.56 eV (77%) too low, the 5 splittings on the surface 0.29 eV (31%) too low and the 3 recombinations 0.28 eV (22%) too high. In rev-vdW-DF2, 29 differences between them of over 0.2 eV (0.87 on average) were 58% off, and 86% had the right sign. So rev-vdW-DF2 missed our pass mark (0.2 eV and 25%, with differences under 50% off and 85% right in sign). RPBE met it. Trends between faces are barely tested. No measured case had a halogen, a precursor or a large ligand, or was on Mo or a silicide."], "members": [{"member": "Co(0001)", "rev-vdW-DF2": 0.42, "r²SCAN+rVV10": 0.37, "optB88-vdW": 0.53, "RPBE": 0.53}, {"member": "Cu(111)", "rev-vdW-DF2": 0.47, "r²SCAN+rVV10": 0.62, "optB88-vdW": 0.51, "RPBE": 0.21}, {"member": "Ir(111)", "rev-vdW-DF2": 0.46, "r²SCAN+rVV10": 0.42, "optB88-vdW": 0.57, "RPBE": 0.58}, {"member": "Mo(110)", "rev-vdW-DF2": 0.33, "r²SCAN+rVV10": 0.33, "optB88-vdW": 0.45, "RPBE": 0.39}, {"member": "Ni(111)", "rev-vdW-DF2": 0.57, "r²SCAN+rVV10": 0.62, "optB88-vdW": 0.68, "RPBE": 0.73}, {"member": "Pt(111)", "rev-vdW-DF2": 0.71, "r²SCAN+rVV10": 0.65, "optB88-vdW": 0.84, "RPBE": 0.9}, {"member": "Rh(111)", "rev-vdW-DF2": 0.52, "r²SCAN+rVV10": 0.51, "optB88-vdW": 0.63, "RPBE": 0.64}, {"member": "Ru(0001)", "rev-vdW-DF2": 0.47, "r²SCAN+rVV10": 0.5, "optB88-vdW": 0.56, "RPBE": 0.55}, {"member": "W(110)", "rev-vdW-DF2": 0.44, "r²SCAN+rVV10": 0.36, "optB88-vdW": 0.58, "RPBE": 0.55}], "agreement": {"margin": 0.05, "all methods but RPBE": {"on_each_member's_sign": {"agree": 9, "disagree": 0}, "on_each_pair's_order": {"agree": 17, "disagree": 3, "too_close_to_tell": 16}}, "all methods": {"on_each_member's_sign": {"agree": 9, "disagree": 0}, "on_each_pair's_order": {"agree": 16, "disagree": 6, "too_close_to_tell": 14}}, "r²SCAN+rVV10 against rev-vdW-DF2": {"on_each_member's_sign": {"agree": 9, "disagree": 0}, "on_each_pair's_order": {"agree": 18, "disagree": 0, "too_close_to_tell": 18}, "mean_difference": -0.00111, "mean_absolute_difference_as_percent_of_the_mean_size": 10.7, "mean_absolute_difference_in_changes_between_members_as_percent_of_their_mean_size": 67.8}, "optB88-vdW against rev-vdW-DF2": {"on_each_member's_sign": {"agree": 9, "disagree": 0}, "on_each_pair's_order": {"agree": 22, "disagree": 0, "too_close_to_tell": 14}, "mean_difference": 0.107, "mean_absolute_difference_as_percent_of_the_mean_size": 21.9, "mean_absolute_difference_in_changes_between_members_as_percent_of_their_mean_size": 25.2}, "RPBE against rev-vdW-DF2": {"on_each_member's_sign": {"agree": 9, "disagree": 0}, "on_each_pair's_order": {"agree": 22, "disagree": 1, "too_close_to_tell": 13}, "mean_difference": 0.0767, "mean_absolute_difference_as_percent_of_the_mean_size": 27.6, "mean_absolute_difference_in_changes_between_members_as_percent_of_their_mean_size": 102.3}}}]}